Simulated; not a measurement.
{"formula": "RuIn4", "space_group": "Im-3m", "property": "Mössbauer parameters", "of": {"nucleus": "99Ru"}, "method": {"name": "r²SCAN", "program": "dft", "known_error": "In our tests its isomer shifts missed 11 measured ones by 0.06 mm/s on average, of a range of 1.9."}, "notes": ["The parameters are for atoms at rest. Velocities are for the γ ray of 89.4 keV.", "The isomer shift is against Ru metal, from the density at the nucleus by a straight line that is fitted to the measured shifts of 11 sites. Four of those are complex ions, which we calculated in salts of our own choice."], "structure": {"cell": {"a": 6.217}, "sites": [["Ru", "2a", 0, 0, 0], ["In", "8c", 0.25, 0.25, 0.25]], "relaxed_in": "r²SCAN", "starting_structure": "a calculated one from the Alexandria database"}, "values": {"sites": {"Ru": {"isomer_shift_mm_per_s": -0.61, "quadrupole_coupling_mm_per_s": 0}}}, "ground_state": {"method": "r²SCAN", "program": "dft", "energy_above_hull_meV_per_atom": 71, "magnetic_order": "none"}, "notes_on_the_results": {"notes": ["By Löwdin's projections, Ru's d orbitals hold 7.63 electrons. These counts move charge from anions to cations, so they compare only between sites with like neighbours, and to about 0.03 electron."]}, "run_times": {"this_property": ["r²SCAN single point with electric field gradients, 2 runs (5 atoms): 12 s (12×12×12 k-mesh) and 17 s (15×15×15 k-mesh) on 4 vCPUs (Intel Xeon).", "r²SCAN single point (5 atoms, 9×9×9 k-mesh): 9 s on 4 vCPUs (Intel Xeon).", "Together these used 2.5 vCPU-minutes."]}}